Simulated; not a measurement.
{"formula": "TlBr2", "space_group": "Pnna", "property": "relaxed structure and formation energy", "method": {"name": "r²SCAN+rVV10", "program": "our DFT code", "known_error": "On compounds with a large volume per atom in our tests, it missed measured formation enthalpies by 0.06 eV per atom and volumes by 1.7% on average. Its competing phases and elements may have used any of our builds. Put on one zero, their energies agreed within 0.13 meV per atom in nine of ten, but about one magnetic run in fifty ended in another state."}, "notes": ["A learned potential took the relaxation's first steps, and DFT finished it. No distortion of lower symmetry was looked for, except any that an order of spins or orbitals brings, so the crystal may be unstable against one.", "The values with spin–orbit coupling rest on a further run, with no atom moved. All the others leave it out. In our tests on six compounds, our DFT code and VASP differed by 0.01 eV per atom on average in the coupling's effect on the formation energy.", "The hull is built from a list of measured and predicted phases of these elements, in the same method. Most of those were relaxed by a learned potential and then loosely by DFT, which in a few left the potential's cell as it was.", "Without spin–orbit coupling, which lowers free atoms of Tl, Pb, Bi and Po, the cohesive energy is too high.", "A label such as Tl1 counts that element's sites, in the structure's order.", "The formation energy is relative to hcp Tl and solid Br₂.", "The gap of a halide in r²SCAN+rVV10 is typically 25 to 35% too narrow, by our tests."], "values": {"formation_energy_eV_per_atom": -0.714, "energy_above_hull_meV_per_atom": 1, "cohesive_energy_eV_per_atom": 2.49, "band_gap_eV": 1.73, "gap_is_direct": true, "least_direct_gap_eV": 1.73, "density_g_per_cm3": 5.73, "volume_Å3_per_atom": 35.2, "magnetic_order": "none", "formation_energy_with_spin_orbit_eV_per_atom": -0.678, "band_gap_with_spin_orbit_eV": 1.71, "least_direct_gap_with_spin_orbit_eV": 1.71, "dimensions_of_bonding": 3, "is_polar": false, "nearest_neighbours_Å": {"Tl–Br": 2.59}, "neighbours": {"Tl1": "4 Br (2 at 2.59 and 2 at 2.60 Å) [TlBr₄ tetrahedron, angles 103 to 116°]", "Tl2": "8 Br (2 at 3.34, 4 at 3.40 and 2 at 3.43 Å) [TlBr₈ triangular dodecahedron]", "Br1": "3 Tl (1 at 2.60, 1 at 3.34 and 1 at 3.43 Å)", "Br2": "3 Tl (1 at 2.59 and 2 at 3.40 Å)"}, "lowest_mixture_of_other_formulas": [{"formula": "Tl2Br3", "space_group": "C2/c", "share_of_atoms": 0.556, "formation_energy_eV_per_atom": -0.826, "structure_is_from": "the Materials Project"}, {"formula": "TlBr3", "space_group": "C2/m", "share_of_atoms": 0.444, "formation_energy_eV_per_atom": -0.577, "structure_is_by_analogy": true}], "energy_above_that_mixture_meV_per_atom": 1}, "measured": ["Measured at an unlisted temperature: a = 8.020 Å, b = 10.350 Å and c = 10.450 Å (Journal of the Chemical Society, page 3459, 1963; COD 1527495). The relaxed volume is 2.6% smaller. In the measured cell, the relaxed fractional coordinates put every atom within 0.12 Å of its measured place. One Tl atom's 4 nearest Br in the measured crystal lie at a mean of 2.51 Å, and in the relaxed one the same atoms lie at a mean of 2.60 Å. Either the calculation or the measurement may be at fault, since published coordinates are often much less sure than the cell.", "Measured: volume 36.14 Å³/atom (diffraction)."], "structure": {"cell": {"a": 7.986, "b": 10.144, "c": 10.429}, "sites": [["Tl", "4c", 0.25, 0, 0.1779], ["Tl", "4d", 0.676, 0.25, 0.25], ["Br", "8e", -0.0055, 0.0503, 0.3248], ["Br", "8e", 0.1432, 0.6956, 0.4599]], "relaxed_in": "r²SCAN+rVV10", "before_relaxation": {"source": "a measured one from the Crystallography Open Database", "space_group": "Pnna", "cell": {"a": 8.02, "b": 10.35, "c": 10.45}, "sites": [["Tl", "4c", 0.25, 0, 0.181], ["Tl", "4d", 0.676, 0.25, 0.25], ["Br", "8e", 0.008, 0.05, 0.32], ["Br", "8e", 0.146, 0.687, 0.455]]}}, "notes_on_the_results": {"notes": ["Through its 4 Br, Tl1 shares edges with 2 Tl, and corners with 4 Tl (Tl–Br–Tl 119 to 125°). Through its 8 Br, Tl2 shares edges with 4 Tl, and corners with 8 Tl.", "Another structure of this formula, one built by analogy with a form of GaBr₂, in space group R3c, lies 3 meV per atom above the crystal, which counts as a tie, and has nearly the same volume.", "No moments survive from a start with parallel spins.", "The band gap is direct, at Γ."]}, "run_times": {"relaxation_and_ground_state": ["Our DFT code, r²SCAN+rVV10 single point (24 atoms, 3×3×3 k-mesh, spin-polarised): 10 s on 16 vCPUs (AMD EPYC).", "Our DFT code, r²SCAN+rVV10 single point (24 atoms, 8 k-points): 15 s on 4 vCPUs (AMD EPYC).", "Our DFT code, r²SCAN+rVV10 relaxation, 2 runs (24 atoms): 13 s (54 k-points, 2 steps) and 20 s (3×3×3 k-mesh, 7 steps) on 16 vCPUs (AMD EPYC).", "Our DFT code, r²SCAN+rVV10 single point with band energies, 2 runs (24 atoms, 3×3×3 k-mesh): 8 s (bands at 4 k-points) and 18 s (bands at 47 k-points) on 16 vCPUs (AMD EPYC).", "Our DFT code, r²SCAN+rVV10+SOC single point with band energies (24 atoms, 8 k-points, bands at 12 k-points): 28 s on 16 vCPUs (AMD EPYC).", "Together these used 27 vCPU-minutes."]}}